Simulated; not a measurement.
{"step": "Al(CH3)2Cl* → Al(CH3)Cl* + CH3*", "covered_by": "Ir*, 16 in the cell, or 15.6 a nm²", "face": "IrAl(110)", "about": "Part of a network of reactions for the thermal atomic layer deposition of IrAl on itself. The slab was cut from the crystal at rev-vdW-DF2's lattice (a = 3.006 Å), and is 6.5 Å thick, with its lowest 50% of atoms held and Al and Ir outermost. In rev-vdW-DF2 it had the lowest surface energy, by only 1 to 3%, of 8 endings of 5 low-index faces that aren't polar, each in its smallest cell, at chemical potentials midway between those of the film's equilibria with its two neighbouring solids. In rev-vdW-DF2's tests of this slab with Cl, CO and an adatom, a finer k-mesh than the energies' moved an energy of adsorption by up to 0.04 eV (2.2%), a wider cell (where the site was the same) by 0.02 eV (1.0%), and more held layers by 0.08 eV (4.1%), where the percentages are of those energies' mean size.", "method": "Plane-wave PAW DFT in our DFT code. rev-vdW-DF2 made the structures and vibrations, from starts that learned potentials proposed, and r²SCAN+rVV10, optB88-vdW and RPBE are single points on those structures. optB88-vdW is close kin to rev-vdW-DF2, so their agreement shows little. RPBE has no dispersion, so it binds large fragments too weakly, to the slab and to each other. A star marks what is adsorbed. Energies are electronic, with no zero-point energy unless they say so. PET-MAD ran with D3 dispersion. The slab is Al32Ir32, with its lowest 32 atoms held, in a cell of 1.02 nm² by 27.5 Å, with a dipole correction. Its k-mesh is 2×2 shifted for structures and 3×3 for energies, which are extrapolated from a Gaussian smearing of 0.2 eV. Each energy had a search for lower electronic states. rev-vdW-DF2's also tested for a magnet, and the other methods have spin only where it found one. In a bond or a structure the slab's atoms are marked (s) and the layer's (l), and z is from the slab's highest atom under the layer alone. Atoms count as bonded within 1.22 times the sum of their covalent radii plus 0.1 Å, and hollows of different stacking aren't told apart. Wavenumbers are with the slab held still, so by the reduced mass the stretch of a bond to one of its atoms is too low, by up to about half where that atom is much the lighter. The layer is held still too, so the stretch of a heavy atom's bond to one of its light atoms can be several times too low. The layer serves as the surface. Its atoms stay near their places in the lowest arrangement found in which all touch the slab, and none of the slab's moves by over about 1.8 Å. Each energy is taken against that layer alone. Whatever the equation names is added to the whole layer. Whether such a layer would form, or last at a process's temperature, isn't tested here. Each reactant and product is at its lowest found, in a cell of its own with the whole layer.", "the_layer_alone_in_rev-vdW-DF2": {"copies_by_their_bonds": {"Ir to 1 Al and 2 Ir": 4, "Ir to 2 Al and 2 Ir": 4, "Ir to 2 Al and 1 Ir": 4, "Ir to 1 Al and 1 Ir": 4}, "contacts_of_bonding_length_between_copies": {"Ir–Ir": 44}}, "search": "The learned potential PET-MAD began 18 scans and 40 guesses with the bonds half made, and refined the lowest. DFT tried 3 of its lowest paths, and a lower one may exist. Moves between sites are taken to be faster than the step.", "known_errors": ["Against 15 barriers of small molecules on Ru, Rh, Ir and NiAl, derived from measurements (three are those of functionals that match molecular beams, one of them RPBE), the mean absolute error was 0.41 eV (46% of the mean size) in rev-vdW-DF2, 0.50 (55%) in r²SCAN+rVV10, 0.35 (39%) in optB88-vdW and 0.16 (18%) in RPBE. On average rev-vdW-DF2 put the 7 from the gas 0.56 eV (77%) too low, the 5 splittings on the surface 0.29 eV (31%) too low and the 3 recombinations 0.28 eV (22%) too high. In rev-vdW-DF2, 29 differences between them of over 0.2 eV (0.87 on average) were 58% off, and 86% had the right sign. So rev-vdW-DF2 missed our pass mark (0.2 eV and 25%, with differences under 50% off and 85% right in sign). RPBE met it. Trends between faces are barely tested. No measured case had a halogen, a precursor or a large ligand, or was on Mo or a silicide.", "In all 26 whole reactions that were checked against tabulated enthalpies (of metal halides, carbonyls and RuO₄), all four methods put the way from the gaseous precursor to the film too far uphill, by a mean 1.6 to 1.9 eV a molecule (47% to 57% of the mean size). Their spread doesn't show this error, and how it's shared among the steps is unknown.", "That check is of clean faces. Among spectators only two values were checked, water's binding among O on Ru and CO's barrier to burning among O on Rh (with 0.44 of a layer, against the measured 0.5), and the mean absolute error was 0.18 eV (20% of the mean size) in rev-vdW-DF2, 0.33 (37%) in r²SCAN+rVV10, 0.18 (21%) in optB88-vdW and 0.27 (30%) in RPBE. These are too few for a pass.", "A lower arrangement may exist. A fragment that is no step's reactant has seldom had such a start.", "Of 161 random states and tops on covered faces, a search twice as long from another seed found one lower by over 0.1 eV for 29 (18%), by 1.12 eV at most, and only a higher one for 25. It found one for 1 of the 2 that had none.", "In 14 random cases with no spin in the narrower cells, VASP's r²SCAN+rVV10 gave the saddles' heights over their two ends within 0.008 eV of this program's on average (1.0% of their mean size), and 0.04 eV at worst."], "outcome": "The top is a saddle that was converged on DFT's forces, with a negative curvature along its mode. DFT relaxations from its two sides gave the structures before and after it. Those could stop at 0.05 eV/Å, so either may be a shelf and no true minimum.", "top_above_the_reactants_eV": {"covered": {"rev-vdW-DF2": 0.2, "r²SCAN+rVV10": 0.41, "optB88-vdW": 0.09, "RPBE": 0.05, "range": "0.36 eV, 192% of their mean size (0.32 eV without RPBE)"}}, "top_above_the_free_molecule_eV": {"covered": {"rev-vdW-DF2": -2.27, "r²SCAN+rVV10": -2.46, "optB88-vdW": -2.31, "RPBE": -1.08, "range": "1.38 eV, 68% of their mean size (0.19 eV without RPBE)", "signs": "agree"}}, "rates": {"about": "By transition-state theory, at kT/h over the highest in free energy of the top and the two sides, with no tunnelling, diffusion or count of equivalent paths. Where two fragments meet, a constant is per site, and is to be multiplied by both coverages. The adsorbate's atoms vibrate harmonically on a rigid slab, with imaginary modes and those under 50 cm⁻¹ raised to that, which understates the entropy of what is loosely bound. They leave out the layer's own vibrations and the entropy of its arrangements. The products apart have no energy here, so no rise to them is counted.", "°C": [200, 300, 400], "forward": {"rev-vdW-DF2_zero_point_change_to_the_top_eV": 0.0, "rev-vdW-DF2_prefactor_over_the_top_at_300_°C_per_s": "1.7e+13", "log10_rate_constant_per_s": {"rev-vdW-DF2": [11.0, 11.5, 11.8], "r²SCAN+rVV10": [8.8, 9.6, 10.2], "optB88-vdW": [12.2, 12.4, 12.6], "RPBE": [12.7, 12.8, 12.9], "range": [3.9, 3.2, 2.7], "range_without_RPBE": [3.4, 2.8, 2.4]}}, "from_the_gas": {"about": "Of an ideal gas that is trapped at every collision, and then either leaves or takes this step, on 15 sites a nm².", "collisions_per_site_and_s_at_10_Pa": [8400.0, 7600.0, 7000.0], "log10_chance_per_collision": {"rev-vdW-DF2": [0.0, 0.0, 0.0], "r²SCAN+rVV10": [0.0, 0.0, 0.0], "optB88-vdW": [0.0, 0.0, 0.0], "RPBE": [0.0, 0.0, 0.0], "range": [0.0, 0.0, 0.0], "range_without_RPBE": [0.0, 0.0, 0.0]}}}, "in_rev-vdW-DF2": {"apart": {"Al(CH3)2Cl*": "Al to 2 Ir; C to 1 Ir; H to 1 Ir; Cl to 1 Ir", "CH3*": "C to 1 Ir"}, "along_the_path": {"before": {"eV_against_the_top_on_the_structures_mesh": -0.09, "parting_Al1–C2_Å": 2.5, "bonded": "Al to 2 Ir; C to 1 Ir; Cl to 1 Ir"}, "top": {"eV_against_the_top_on_the_structures_mesh": 0.0, "parting_Al1–C2_Å": 2.93, "bonded": "Al to 4 Ir; C to 1 Ir; Cl to 1 Ir"}, "after": {"eV_against_the_top_on_the_structures_mesh": -0.03, "parting_Al1–C2_Å": 3.24, "bonded": "Al to 4 Ir; C to 1 Ir; Cl to 1 Ir"}}, "at_the_top": {"bonds_to_the_slab_Å": {"Al1–Ir(l)": [2.43, 2.69, 2.72, 2.91], "C2–Ir(l)": [2.09], "Cl10–Ir(l)": [2.37]}, "own_bonds_Å": {"Al1–C6": 1.95, "Al1–Cl10": 2.69}, "bader_charge_e": 0.79, "bader_charges_e": {"Al1": 2.07, "C2": -0.17, "C6": -0.72, "Cl10": -0.51}, "work_function_eV": {"the_layer_alone": 5.6, "with_it": 5.22}, "wavenumbers_cm-1": "47i 71 81 89 95 110 116 123 147 169 244 271 497 644 655 664 736 764 1163 1198 1382 1387 1392 1397 2899 2939 2969 3000 3023 3028"}}, "notes": ["The clean face's top is no saddle.", "Past the top further bonds part, to give Al(CH3)* + CH3* + Cl*, so the path doesn't end at the equation's products."], "doubts": ["Some of these results are doubtful; see the notes after them."], "notes_on_the_results": {"doubts": ["In rev-vdW-DF2 2 of 5 starts of Al(CH3)2Cl* didn't stay as they were. The lowest of those became Al(CH3)Cl* + CH3*, 0.02 eV above the given state, which may be short-lived.", "On PET-MAD 15 of 112 starts of Al(CH3)2Cl* broke up, so it may split as it lands. Its state is only the lowest that stayed whole.", "In rev-vdW-DF2 1 of 5 starts of CH3* didn't stay as they were. The lowest of those became CH2* + H*, 0.34 eV below the given state, which may be short-lived."]}, "run_times": ["a search for a fragment's layers with the learned potential PET-MAD (84 atoms): 1,103 s on 16 vCPUs (AMD EPYC).", "anneals by molecular dynamics, and relaxations with a learned potential, and not DFT (80 atoms): 140 s on one shared H100.", "relaxations with a learned potential, and not DFT (80 atoms): 1 s on one shared H100.", "rev-vdW-DF2 relaxation of a slab in our DFT code, 3 runs (80 atoms): 76 to 182 s each on 16 vCPUs (AMD EPYC).", "rev-vdW-DF2 single point on a slab in our DFT code, with a search for lower electronic states, 4 runs (80 to 90 atoms): 33 to 814 s each on 16 vCPUs (AMD EPYC, Intel Xeon).", "a search for a fragment's poses with the learned potential PET-MAD (90 atoms): 1,104 s on 16 vCPUs (Intel Xeon).", "a search for a step's saddles with the learned potential PET-MAD (90 atoms): 801 s on 16 vCPUs (AMD EPYC).", "rev-vdW-DF2 search for a saddle and its ends in our DFT code, with the learned potential PET-MAD choosing the steps (90 atoms): 1,347 s on 16 vCPUs (Intel Xeon).", "r²SCAN+rVV10 single point on a slab in our DFT code, with a search for lower electronic states, 2 runs (80 to 90 atoms): 196 to 223 s each on 16 vCPUs (Intel Xeon).", "optB88-vdW single point on a slab in our DFT code, with a search for lower electronic states, 2 runs (80 to 90 atoms): 59 to 67 s each on 16 vCPUs (AMD EPYC, Intel Xeon).", "RPBE single point on a slab in our DFT code, with a search for lower electronic states, 2 runs (80 to 90 atoms): 44 to 55 s each on 16 vCPUs (AMD EPYC, Intel Xeon).", "rev-vdW-DF2 force constants of an adsorbate by finite differences in our DFT code, 2 runs (90 atoms): 433 to 489 s each on 16 vCPUs (AMD EPYC)."]}